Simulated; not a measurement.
{"formula": "K7O2ICl2", "space_group": "I4/mmm", "property": "band gap", "method": {"name": "HSE06, without phonons or spin–orbit coupling, but for the values that name the coupling", "program": "dft", "known_error": "In our tests on 150 semiconductors to which it gave 1 to 4 eV, HSE06 missed the measured gap by 0.3 eV on average, and was up to about 1 eV too narrow in ionic ones."}, "notes": ["The change that spin–orbit coupling makes to the gap is from HSE06 made self-consistent with it."], "values": {"band_gap_eV": 2.13, "gap_type": "direct", "valence_top_at": "Γ", "conduction_bottom_at": "Γ", "least_direct_gap_eV": 2.13, "band_gap_with_spin_orbit_eV": 2.12, "least_direct_gap_with_spin_orbit_eV": 2.12}, "structure": {"cell": {"a": 5.145, "c": 26.164}, "sites": [["K", "2a", 0, 0, 0], ["K", "4e", 0, 0, 0.1968], ["K", "8g", 0, 0.5, 0.1017], ["O", "4e", 0, 0, 0.1015], ["I", "2b", 0, 0, 0.5], ["Cl", "4e", 0, 0, 0.3159]], "relaxed_in": "r²SCAN+rVV10", "starting_structure": "a calculated one from the Alexandria database"}, "ground_state": {"method": "r²SCAN+rVV10", "program": "dft", "energy_above_hull_meV_per_atom": 23, "band_gap_eV": 1.21, "band_gap_with_spin_orbit_eV": 1.2, "magnetic_order": "none"}, "run_times": {"this_property": ["HSE06 single point with band energies (12 atoms, 49 k-points, bands at 2 k-points): 24 s on 16 vCPUs (Intel Xeon).", "HSE06 single point (12 atoms, 25 k-points): 6 s on 16 vCPUs (AMD EPYC).", "HSE06+SOC single point (12 atoms, 25 k-points): 82 s on 16 vCPUs (Intel Xeon).", "Together these used 30 vCPU-minutes."]}}